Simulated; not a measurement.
{"series": "BH2I*, on the clean faces of conductors", "what_changes": "the face", "about": "These values are gathered from the members' own records, and the series may have further members that aren't given here. A pair of members is compared in the methods that have both. The methods disagree on it if two put it in opposite orders, each by more than any stated margin, and it's otherwise too close to tell if one is within that margin. Signs are counted likewise. A percentage is null where the mean size is within the margin. Agreement between methods doesn't show that they're right.", "quantities": [{"quantity": "the energy of BH2I(g) → BH2I*, in eV", "methods_and_checks": ["Plane-wave PAW DFT. rev-vdW-DF2 made the structures and vibrations, from starts that learned potentials proposed, and r²SCAN+rVV10, optB88-vdW and RPBE are single points on those structures. optB88-vdW is close kin to rev-vdW-DF2, so their agreement shows little, and RPBE has no dispersion, so it binds large fragments too weakly. A star marks what is adsorbed. Each fragment is alone in its cell on a clean face, where a film that grows is crowded and rough. Energies are electronic, with no zero-point energy unless they say so. Against 9 binding energies of H, O and small molecules on Ru, Rh and Ir, derived from measurements, the mean absolute error was 0.33 eV (29% of the mean size) in rev-vdW-DF2, 0.49 (43%) in r²SCAN+rVV10, 0.33 (29%) in optB88-vdW and 0.29 (25%) in RPBE. In rev-vdW-DF2, all of them were too strong. RPBE's error is mostly that of NH₃ and two alkanes, which it binds too weakly or not at all. In rev-vdW-DF2, 7 differences between them of over 0.2 eV (0.61 on average) were 25% off, and 100% had the right sign. So rev-vdW-DF2 missed our pass mark (0.2 eV and 25%, with differences under 50% off and 85% right in sign). Trends between faces are barely tested. No measured case had a halogen, a precursor or a large ligand, or was on Mo or a compound."], "members": [{"member": "Mo(111)", "note": "In DFT 4 of its 5 starts didn't stay whole, and the lowest of those became BH2* + I*, so this minimum may be a high and short-lived one, whose energy is no guide to how strongly the face binds it.", "rev-vdW-DF2": -0.64, "r²SCAN+rVV10": -0.72, "optB88-vdW": -0.67, "RPBE": -0.13}, {"member": "Mo(321)", "rev-vdW-DF2": -3.35, "r²SCAN+rVV10": -3.64, "optB88-vdW": -3.18, "RPBE": -2.36}], "agreement": {"margin": 0.05, "all methods but RPBE": {"on_each_member's_sign": {"agree": 2, "disagree": 0}, "on_each_pair's_order": {"agree": 1, "disagree": 0}}, "all methods": {"on_each_member's_sign": {"agree": 2, "disagree": 0}, "on_each_pair's_order": {"agree": 1, "disagree": 0}}, "r²SCAN+rVV10 against rev-vdW-DF2": {"on_each_member's_sign": {"agree": 2, "disagree": 0}, "on_each_pair's_order": {"agree": 1, "disagree": 0}, "mean_difference": -0.185, "mean_absolute_difference_as_percent_of_the_mean_size": 9.3, "mean_absolute_difference_in_changes_between_members_as_percent_of_their_mean_size": 7.7}, "optB88-vdW against rev-vdW-DF2": {"on_each_member's_sign": {"agree": 2, "disagree": 0}, "on_each_pair's_order": {"agree": 1, "disagree": 0}, "mean_difference": 0.07, "mean_absolute_difference_as_percent_of_the_mean_size": 5.0, "mean_absolute_difference_in_changes_between_members_as_percent_of_their_mean_size": 7.4}, "RPBE against rev-vdW-DF2": {"on_each_member's_sign": {"agree": 2, "disagree": 0}, "on_each_pair's_order": {"agree": 1, "disagree": 0}, "mean_difference": 0.75, "mean_absolute_difference_as_percent_of_the_mean_size": 37.6, "mean_absolute_difference_in_changes_between_members_as_percent_of_their_mean_size": 17.7}}}]}